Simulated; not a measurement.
{"formula": "SrTe", "space_group": "Fm-3m", "property": "the gap in a hybrid whose exact exchange follows the crystal's screening at every distance", "method": {"name": "a range-separated dielectric-dependent hybrid, starting from the crystal as relaxed in r²SCAN+rVV10", "program": "dft", "run_in": "DD-RSH-CAM with spin–orbit coupling", "in_general": "DD-RSH-CAM (Chen et al., 2018, Phys. Rev. Materials 2, 073803) has full exact exchange at short range, and at long range a share 1/ε∞, by r²SCAN. Elements beyond Ni bring spin–orbit coupling, except beside some lanthanides. Zero-point motion is omitted. On 37 semiconductors without O or Cu, at measured cells, its mean error was 0.16 eV, and plain HSE06's 0.22. Many oxides' gaps are 0.5 to 1 eV too wide. The DFT code gives the permittivity, the screening and the levels. Our own scripts fit the range, and find the band edges, taking levels between the k-mesh's points from a like hybrid of shorter range."}, "notes": ["The share at long range is the inverse of the electronic permittivity, which by perturbation theory in r²SCAN is 5.37."], "structure": {"cell": {"a": 6.666}, "sites": [["Sr", "4a", 0, 0, 0], ["Te", "4b", 0.5, 0.5, 0.5]], "relaxed_in": "r²SCAN+rVV10", "starting_structure": "a calculated one from the Materials Project"}, "values": {"band_gap_by_DD-RSH-CAM_in_eV": 2.61, "excess_of_the_least_direct_gap_over_the_band_gap_by_DD-RSH-CAM_in_eV": 0.87, "electronic_permittivity_by_r²SCAN": 5.37, "inverse_range_of_the_screening_in_Å⁻¹": 1.16}, "notes_on_the_results": {"notes": ["The DFT code calculated the crystal as relaxed in r²SCAN+rVV10, with no atom moved, and made its orbitals self-consistent in the dielectric-dependent hybrid DD-RSH-CAM. Here its share of exact exchange falls from 100% at short range to 18.6% at long range, and the rest is PBE's. The share is half way down when two electrons are 0.41 Å apart.", "The inverse range, μ = 1.16 Å⁻¹, is fitted to the screening, as calculated at 330 wavevectors in the random-phase approximation on r²SCAN's bands.", "Band gap in DD-RSH-CAM, with spin–orbit coupling: 2.61 eV, indirect, from Γ to X. The least direct gap is 3.48 eV, at X. Without the coupling the band gap is 2.91 eV."]}, "run_times": {"this_calculation": ["r²SCAN DFPT permittivity and Born charges with their ground state (2 atoms, 6×6×6 k-mesh, 6×6×6 k-mesh for the field's response in a reduced basis): 12 s on 4 vCPUs (AMD EPYC 9R45).", "RPA@r²SCAN dielectric matrix at one q-point with its ground state (2 atoms, 2×2×2 k-mesh, 665 empty bands, 150 eV screening cutoff): 4 s on 4 vCPUs (AMD EPYC).", "DD-RSH-CAM single point (2 atoms, 5×5×5 k-mesh): 7 s on 16 vCPUs (AMD EPYC).", "DD-RSH-CAM's screened stand-in single point with band energies (2 atoms, 5×5×5 k-mesh, bands at 1 k-point): 7 s on 16 vCPUs (AMD EPYC).", "r²SCAN+SOC single point with band energies (2 atoms, 5×5×5 k-mesh, with a search for the band edges over many further k-points): 9 s on 4 vCPUs (AMD EPYC).", "DD-RSH-CAM+SOC single point (2 atoms, 5×5×5 k-mesh): 26 s on 16 vCPUs (Intel Xeon).", "DD-RSH-CAM's screened stand-in+SOC single point with band energies (2 atoms, 5×5×5 k-mesh, bands at 1 k-point): 32 s on 16 vCPUs (Intel Xeon).", "Together these used 21 vCPU-minutes."]}}